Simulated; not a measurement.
{"formula": "LiNiCl4", "space_group": "P-1", "property": "altermagnetism and spin splitting", "method": {"name": "r²SCAN+U+rVV10 (U = 2.4 eV on Ni)", "program": "dft", "known_error": "Its classing of a given order agreed with a second analysis for all 137 antiferromagnets in our tests, so it is as sure as the calculated order and structure."}, "notes": ["The remaining notes are on the crystal's structure and ground state.", "In our tests on five chlorides and bromides, the gap in r²SCAN with a U was up to 1.5 eV too narrow.", "r²SCAN+U+rVV10 can choose the wrong magnetic order, or give one to a crystal that really has none."], "values": {"is_altermagnet": false, "largest_spin_moment_within_a_sphere_μB": 1.19}, "structure": {"cell": {"a": 3.497, "b": 6.041, "c": 5.877, "alpha": 102.83, "beta": 102.25, "gamma": 90.99}, "sites": [["Li", "1a", 0, 0, 0], ["Ni", "1e", 0.5, 0.5, 0], ["Cl", "2i", 0.1288, 0.3939, 0.2358], ["Cl", "2i", 0.4086, 0.1488, 0.766]], "relaxed_in": "r²SCAN+U+rVV10 (U = 2.4 eV on Ni)", "starting_structure": "a calculated one from the Alexandria database"}, "ground_state": {"method": "r²SCAN+U+rVV10", "program": "dft", "energy_above_hull_meV_per_atom": 102, "magnetic_order": "antiferromagnetic"}, "notes_on_the_results": {"notes": ["In the calculated order, spins are opposed in all of the Ni–Ni pairs at 3.50 Å. The real crystal's pattern can be another.", "It isn't an altermagnet, since a translation takes one spin's atoms to the other's, which makes the two spins' bands the same at every k-point. None of the orders that were searched is one."]}}